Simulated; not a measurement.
{"formula": "FrRbHgF4", "space_group": "I4mm", "property": "spin–orbit splittings at the band edges", "method": {"name": "r²SCAN with spin–orbit coupling", "program": "dft", "known_error": "In our tests on 11 semiconductors with no atom heavier than tellurium, r²SCAN's split-off energies were typically 5% under the measured ones (in Carrier and Wei, arXiv:cond-mat/0403409), while its gaps are usually too narrow, and its spin splittings have had only one test against measurement (Sakano et al., arXiv:1205.3005)."}, "notes": ["The bands, and so the gap, were made self-consistent with spin–orbit coupling, with no atom moved.", "Coordinates of k are in the reciprocal axes of the conventional cell.", "The remaining notes are on the crystal's structure and ground state.", "Nearly all the compounds of Fr from which the hull is built are copies of like elements' compounds, so a missing competing phase is likelier than usual.", "The gap of a halide in r²SCAN is typically 25 to 35% too narrow, by our tests.", "With spin–orbit coupling a gap in r²SCAN is usually too narrow, so it needn't be nearer the real one than the gap without."], "values": {"r²SCAN_gap_without_the_coupling_eV": 2.49, "r²SCAN_gap_with_the_coupling_eV": 2.38, "valence_top_at": "near k = (0.5, 0.49, 0.01)", "conduction_bottom_at": "Γ", "valence_spin_splitting_meV": 1, "valence_spin_splitting_coefficient_α_eV_Å": 0.07, "conduction_spin_splitting_meV": 0, "conduction_spin_splitting_coefficient_α_eV_Å": "under 0.05"}, "structure": {"cell": {"a": 4.63, "c": 14.317}, "sites": [["Fr", "2a", 0, 0, 0], ["Rb", "2a", 0, 0, 0.2836], ["Hg", "2a", 0, 0, 0.6436], ["F", "2a", 0, 0, 0.4862], ["F", "2a", 0, 0, 0.7992], ["F", "4b", 0, 0.5, 0.1537]], "relaxed_in": "r²SCAN", "starting_structure": "a guess, made by putting other elements into another crystal's structure, with its cell estimated from like compounds, by learned potentials and a fit to DFT's volumes"}, "ground_state": {"method": "r²SCAN", "program": "dft", "energy_above_hull_meV_per_atom": 11, "magnetic_order": "none"}, "notes_on_the_results": {"notes": ["Without the coupling, neither edge is a threefold level that lies clear of the other bands, so no split-off energy is given.", "Spins at the valence edge: the band's two branches lie within 1 meV of each other. Near the zone-boundary point k = (0.5, 0.5, 0) they part by 2αk, with a linear coefficient α of 0.07 eV Å along [1 1 0], 0.06 along [1 −1 0], and next to nothing at right angles to both. The spins circle round the point at right angles to k, in Rashba's pattern. Their component along any one axis makes up at most 60% of their squared length, with each direction of k weighted by its splitting squared. The points that are equivalent to it, or nearly, have other axes, and over them all the share is 50%. Rashba's pattern makes up 99% of the spins' squared length, with the same weights.", "Spins at the conduction edge: the band's two branches lie within 1 meV of each other. Near Γ they have no splitting that is linear in k, or one with a coefficient under 0.05 eV Å. The fit gives about 0.028, which is too small to be resolved here."]}, "run_times": {"this_property": ["r²SCAN+SOC single point with band energies (7 atoms, 75 k-points, with a search for the band edges over many further k-points): 63 s on 16 vCPUs (Intel Xeon)."]}}